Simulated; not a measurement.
{"formula": "Y2Mo3Ge4", "space_group": "P2_1/c", "property": "Bader charges", "method": {"name": "r²SCAN, with Bader's analysis of the density", "program": "our DFT code", "known_error": "In our tests on over 100 crystals, our DFT code's and VASP's mean charges of an element differed by 0.01 e in the median, and by about 0.3 e at most, in perchlorates, where our DFT code's match a calculation with all the electrons."}, "notes": ["Sites are numbered by element in the order of the structure's list, and are given only where an element's atoms differ by 0.05 e or more.", "A Bader charge is not an oxidation state: in a salt it's usually smaller, and in an alloy it also counts how the atoms share the space.", "Our own script averages the atoms' charges, and gives any maximum of the density on a bond between two like atoms of a non-metal or metalloid to those atoms.", "Electrons between the atoms, as in an electride, count as an atom's unless the density has a maximum there."], "caution": "The crystal's structure or ground state is in some doubt; see the notes after the results.", "structure": {"cell": {"a": 6.967, "b": 7.035, "c": 6.886, "beta": 109.26}, "sites": [["Y", "4e", 0.3087, 0.1723, 0.4423], ["Mo", "2a", 0, 0, 0], ["Mo", "4e", 0.2503, 0.6578, 0.2525], ["Ge", "4e", 0.0056, 0.6364, 0.8687], ["Ge", "4e", 0.408, 0.5475, 0.6406]], "relaxed_in": "r²SCAN", "starting_structure": "a calculated one from the Alexandria database"}, "values": {"mean_charges_e": {"Y": 1.58, "Mo": 0.25, "Ge": -0.97}, "charges_of_unlike_sites_e": {"Ge1": -0.89, "Ge2": -1.06}, "mean_basin_volumes_Å3": {"Y": 14.7, "Mo": 17.4, "Ge": 19.5}}, "ground_state": {"method": "r²SCAN", "program": "our DFT code", "energy_above_hull_meV_per_atom": 12, "magnetic_order": "none"}, "notes_on_the_results": {"notes": ["The remaining notes are on the crystal's structure and ground state.", "The crystal lies 12 meV per atom above another structure of this formula, one built by analogy with a form of Lu₂Mo₃Si₄, in space group Pnma."]}, "run_times": {"this_property": ["Our DFT code, r²SCAN single point with Bader charges (18 atoms, 280 k-points): 33 s on 16 vCPUs (Intel Xeon)."]}}